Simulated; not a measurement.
{"property": "how strain changes a point defect's energies", "host": "rock-salt TiC", "formula": "TiC", "defect": "Cl on a site of C", "symbol": "Cl_C", "method": "Plane-wave PAW DFT, in a supercell of 128 sites with 6×6×6 k-points, Methfessel–Paxton smearing of 0.2 eV and the defect's own symmetry, at 0 K and without vibrations, dispersion or spin–orbit coupling. It started on that site and was rattled and relaxed, and no other site was searched. PBEsol relaxed the atoms to 0.005 eV/Å without strain, and to 0.01 at each strain of the series. r²SCAN and RPBE each moved the atoms again, without strain. Each method has its own lattice and elastic constants, and its cutoff's middle is 390 eV in PBEsol, 450 eV in r²SCAN and 390 eV in RPBE. Each relaxed cell was searched for lower electronic states of that symmetry. A strained one starts from the unstrained structure and magnetic order, so another form may come lower under strain. Dipoles come from the stress less the perfect supercell's, averaged over the defect's own symmetry.", "known_error": "On about 4×4×4 k-points the main method (PBEsol, or RPBE in Fe, Co and Ni) missed 63 measured volumes of solutes and vacancies in elemental metals by just over 25% of their mean size on average, with every clear sign right, which narrowly fails a mark that was set beforehand. It was worst in iron and for both vacancies that were checked, whose contractions came out about twice the measured ones. No compound was checked. The series' departures from straight lines depend on the k-mesh, and are unsure.", "definitions": "Strain and stress are positive in tension. The conventional cell's a lies along x and its b in the plane of x and y, and tensors are listed as xx, yy, zz, yz, xz and xy. The elastic dipole is minus the formation energy's slope in the strain, with the atoms' chemical potentials fixed. The relaxation volume is that energy's slope in the pressure, where 1 Å³ is 6.24 meV/GPa. It's the crystal's change of volume at a fixed number of sites. An atom's listed neighbours are only its nearest, and may leave out bonds that are over about a tenth longer. Under biaxial strain the crystal is a film on the named plane with a free face, and under uniaxial stress a bar along the named direction with free sides, both by linear elasticity.", "notes": [], "host_crystal": {"space_group": "Fm-3m", "a_b_c_Å": {"PBEsol": [4.293, 4.293, 4.293], "r²SCAN": [4.327, 4.327, 4.327], "RPBE": [4.359, 4.359, 4.359]}, "volume_per_atom_Å3": {"PBEsol": 9.89, "r²SCAN": 10.13, "RPBE": 10.36}, "bulk_modulus_GPa": {"PBEsol": 268, "r²SCAN": 263, "RPBE": 238}, "elastic_constants_in_PBEsol_GPa": {"C11": 556, "C12": 124, "C44": 173}}, "structure_in_PBEsol": {"point_group_within_0.04_Å": "m-3m", "in_words": "One Cl has 6 Ti at 2.33 Å, and lies on a site of C, which in the perfect crystal has 6 neighbours at a mean 2.15 Å.", "nearest_atoms_Å": ["Cl 0.00 0.00 0.00", "Ti -2.33 0.00 0.00", "Ti 0.00 0.00 -2.33", "Ti 0.00 2.33 0.00", "Ti 0.00 -2.33 0.00", "Ti 0.00 0.00 2.33", "Ti 2.33 0.00 0.00"]}, "Bader_charges_and_volumes_in_PBEsol": "Cl -0.86 e and 14.7 Å³; the perfect host's C -1.66 e and 11.8 Å³; the perfect host's Ti +1.66 e and 8.0 Å³", "elastic_dipole_eV": {"PBEsol": [16.4, 16.4, 16.4, 0.0, 0.0, 0.0], "r²SCAN": [16.9, 16.9, 16.9, 0.0, 0.0, 0.0], "RPBE": [16.5, 16.5, 16.5, 0.0, 0.0, 0.0]}, "relaxation_volume_Å3": {"PBEsol": 9.8, "r²SCAN": 10.3, "RPBE": 11.1}, "slopes_of_the_formation_energy": {"meV_per_%_of_biaxial_strain": {"(0 0 1)": {"PBEsol": -254, "r²SCAN": -256, "RPBE": -248}}, "meV_per_%_of_strain_under_uniaxial_stress": {"[1 0 0]": {"PBEsol": -104, "r²SCAN": -103, "RPBE": -100}}}, "agreement_of_the_methods": "Each of the defect's volumes and slopes has 3 methods. Of the 3 that aren't close to zero, they agree on every sign, and their range is a median 4% of the largest size.", "series_in_PBEsol": {"hydrostatic_pressure": {"volume_change_%": [-1.5, 0.0, 1.5], "pressure_GPa": [4.15, 0.0, -3.89], "defect": {"change_in_formation_energy_meV": [248, 0, -243], "mean_distance_from_Cl_to_its_6_nearest_Ti_Å": [2.314, 2.33, 2.346]}}, "biaxial_strain_on_(0 0 1)": {"strain_%": [-2.0, -1.0, 0.0, 1.0, 2.0], "stress_GPa": [-14.02, -6.61, 0.0, 5.9, 11.16], "volume_change_per_unit_strain": 1.55, "defect": {"change_in_formation_energy_meV": [554, 266, 0, -243, -463], "mean_distance_from_Cl_to_its_6_nearest_Ti_Å": [2.297, 2.314, 2.33, 2.346, 2.363]}}, "uniaxial_stress_along_[1 0 0]": {"strain_%": [-1.0, 0.0, 1.0], "stress_GPa": [-5.38, 0.0, 4.84], "volume_change_per_unit_strain": 0.64, "defect": {"change_in_formation_energy_meV": [111, 0, -98], "mean_distance_from_Cl_to_its_6_nearest_Ti_Å": [2.323, 2.33, 2.336]}}}, "run_times": ["PBEsol relaxation, in the DFT code (128 atoms): 19 s on 32 vCPUs (AMD EPYC).", "PBEsol relaxation and search for lower states of the perfect supercell, in the DFT code (128 atoms): 54 s on 32 vCPUs (AMD EPYC).", "PBEsol relaxation and search for lower states, in the DFT code (128 atoms): 198 s on 32 vCPUs (AMD EPYC).", "PBEsol relaxations and searches for lower states under strain of the perfect supercell, in the DFT code, 3 runs (128 atoms): 163 to 793 s each on 32 vCPUs (AMD EPYC).", "PBEsol relaxations and searches for lower states under strain, in the DFT code, 3 runs (128 atoms): 436 to 1,837 s each on 32 vCPUs (AMD EPYC, AMD EPYC 9755, Intel Xeon).", "r²SCAN relaxation and search for lower states of the perfect supercell, in the DFT code (128 atoms): 128 s on 32 vCPUs (AMD EPYC).", "r²SCAN relaxation and search for lower states, in the DFT code (128 atoms): 580 s on 32 vCPUs (AMD EPYC 9755).", "RPBE relaxation and search for lower states of the perfect supercell, in the DFT code (128 atoms): 79 s on 32 vCPUs (AMD EPYC).", "RPBE relaxation and search for lower states, in the DFT code (128 atoms): 511 s on 32 vCPUs (Intel Xeon)."]}